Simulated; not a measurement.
{"formula": "BiOCl", "space_group": "P4/nmm", "property": "relaxed structure and ground state", "method": {"name": "r²SCAN", "program": "ABINIT 10.8.3", "in_general": "The crystal is relaxed with density functional theory in ABINIT, a plane-wave PAW code, using r²SCAN, a meta-GGA functional, with spin. DFT starts from a learned potential's guess (PET-MAD or PET-OMat) where that lies near the starting structure, and from the starting structure too where the guess goes far. A few collinear magnetic orders are tried wherever a moment survives, and the relaxation keeps the starting symmetry unless such an order lowers it. All this is at 0 K, for perfectly ordered crystals, without zero-point energy, spin–orbit coupling, a Hubbard U or long-range dispersion forces. ABINIT's PAW files are the JTH set, which was made with PBE.", "caveats": ["Spin–orbit coupling, which is left out, may narrow this gap. In our tests on 266 insulators with bismuth, pooled over methods from PBE and r²SCAN to hybrids and G₀W₀, it took 0.45 eV off the gap in the median, and up to 1.7.", "With this program's PAW files, the formation energies of some oxides, nitrides and fluorides lay 0.04 to 0.07 eV per atom from another program's in tests."]}, "structure": {"origin_choice": 2, "cell": {"a": 3.896, "c": 7.591}, "sites": [["Bi", "2c", 0.25, 0.25, 0.1658], ["O", "2a", 0.75, 0.25, 0], ["Cl", "2c", 0.25, 0.25, 0.6559]], "relaxed_in": "r²SCAN", "starting_structure": "a measured one from the Crystallography Open Database", "before_relaxation": {"space_group": "P4/nmm", "origin_choice": 2, "cell": {"a": 3.886, "c": 7.349}, "sites": [["Bi", "2c", 0.25, 0.25, 0.171], ["O", "2a", 0.75, 0.25, 0], ["Cl", "2c", 0.25, 0.25, 0.6472]]}}, "values": {"volume_Å3_per_atom": 19.2, "density_g_per_cm3": 7.51, "formation_energy_eV_per_atom": -1.408, "band_gap_eV": 2.98, "least_direct_gap_eV": 3.43, "magnetic_order": "none"}, "measured": ["Measured at an unlisted temperature: a = 3.886 Å and c = 7.349 Å (Biswas et al., Crystal Growth & Design, 2013; COD 4509949). The relaxed volume is 3.8% larger. In the measured cell, the relaxed fractional coordinates put every atom within 0.07 Å of its measured place."], "notes_on_the_results": {"notes": ["Relaxed BiOCl: space group P4/nmm, 6 atoms in the primitive cell, 19.20 Å³ per atom, 7.51 g/cm³", "Neighbours: Bi has 4 O at 2.32 Å and 4 Cl at 3.07 Å. O has 4 Bi at 2.32 Å. Cl has 4 Bi at 3.07 Å. The shortest Bi–Bi distance is 3.73 Å.", "The strongest bonds, judged by their lengths, form layers, and the shortest contact between those is Cl–Cl at 3.63 Å.", "Formation energy: −1.408 eV per atom, from rhombohedral Bi (space group R-3m), O₂ molecules and Cl₂ molecules.", "Magnetism: no moments survive from a start with parallel spins.", "Band gap (r²SCAN): 2.98 eV, indirect, from a point near k = (0.42, 0, 0.5) to Z. The least direct gap is 3.43 eV, at Z. Spin–orbit coupling, which is left out, may narrow this gap. In our tests on 266 insulators with bismuth, pooled over methods from PBE and r²SCAN to hybrids and G₀W₀, it took 0.45 eV off the gap in the median, and up to 1.7. Here k is in the reciprocal axes of the conventional cell."]}, "run_times": {"this_calculation": ["ABINIT, r²SCAN single point (6 atoms, 75 k-points, spin-polarised, light settings): 77 s on 16 vCPUs (AMD EPYC).", "The learned potential PET-OMat, finite-difference Hessian to precondition DFT's relaxation, 2 runs (6 atoms): 8 to 9 s each on 4 vCPUs.", "ABINIT, r²SCAN relaxation, 2 runs (6 atoms, 5 steps): 4.8 min (75 k-points) and 7.4 min (192 k-points) on 16 vCPUs (AMD EPYC).", "ABINIT, r²SCAN single point with band energies (6 atoms, 72 k-points, bands at 134 k-points): 2.1 min on 16 vCPUs (AMD EPYC).", "Together these used 4.2 vCPU-hours."]}}